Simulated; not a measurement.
{"formula": "Li2W2O7", "space_group": "P-1", "property": "spin–orbit splittings at the band edges", "method": {"name": "r²SCAN with spin–orbit coupling", "program": "dft", "known_error": "In our tests on 11 semiconductors with no atom heavier than tellurium, r²SCAN's split-off energies were typically 5% under the measured ones (in Carrier and Wei, arXiv:cond-mat/0403409), while its gaps are usually too narrow, and its spin splittings have had only one test against measurement (Sakano et al., arXiv:1205.3005)."}, "notes": ["The bands, and so the gap, were made self-consistent with spin–orbit coupling, with no atom moved.", "The crystal has an inversion, which with time reversal keeps every level twofold, so no band's spins are split.", "Coordinates of k are in the reciprocal axes of the conventional cell.", "The remaining notes are on the crystal's structure and ground state.", "In a wide-gap oxide of Ti, V, Nb, Ta, Mo or W, the gap in r²SCAN is typically 0 to 15% below the measured edge of absorption, by our tests."], "structure": {"cell": {"a": 5.06, "b": 7.05, "c": 8.33, "alpha": 69.66, "beta": 77.45, "gamma": 84.83}, "sites": [["Li", "2i", 0.1409, 0.5024, 0.2667], ["Li", "2i", 0.3094, 0.2393, 0.9046], ["W", "2i", 0.1873, 0.9508, 0.3354], ["W", "2i", 0.3017, 0.7465, 0.822], ["O", "2i", 0.0497, 0.1065, 0.1323], ["O", "2i", 0.0798, 0.7119, 0.3679], ["O", "2i", 0.1789, 0.5216, 0.8201], ["O", "2i", 0.1801, 0.9144, 0.5749], ["O", "2i", 0.353, 0.2523, 0.2999], ["O", "2i", 0.3554, 0.6868, 0.0362], ["O", "2i", 0.4608, 0.0622, 0.766]], "relaxed_in": "r²SCAN", "starting_structure": "a measured one from the Crystallography Open Database"}, "values": {"r²SCAN_gap_without_the_coupling_eV": 4.06, "r²SCAN_gap_with_the_coupling_eV": 4.03, "valence_top_at": "zone-boundary point k = (0.5, 0.5, 0)", "conduction_bottom_at": "zone-boundary point k = (0.5, 0.5, 0.5)", "valence_spin_splitting_meV": 0, "valence_spin_splitting_coefficient_α_eV_Å": 0, "conduction_spin_splitting_meV": 0, "conduction_spin_splitting_coefficient_α_eV_Å": 0}, "measured": ["Measured: band gap 4.03 eV (powder, UV-Vis diffuse reflectance).", "Measured: optical gap 4.03 eV (powder, absorption onset in UV-Vis diffuse reflectance)."], "ground_state": {"method": "r²SCAN", "program": "dft", "energy_above_hull_meV_per_atom": 0, "magnetic_order": "none"}, "notes_on_the_results": {"notes": ["Without the coupling, neither edge is a threefold level that lies clear of the other bands, so no split-off energy is given."]}, "run_times": {"this_property": ["r²SCAN+SOC single point with band energies (22 atoms, 45 k-points, with a search for the band edges over many further k-points): 20 s on 16 vCPUs (AMD EPYC)."]}}